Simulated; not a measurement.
{"formula": "SiC", "space_group": "P6_3mc", "property": "point defect", "of": {"defect": "Sn on C's site", "site": ["C", "2b", "1/3", "2/3", 0.4381]}, "method": {"name": "r²SCAN supercell at one k-point, searched from several starting structures in PBEsol, corrected for its size, and set against HSE06's band edges, with the energies of the states that are stable or nearly so from a larger supercell of 184 atoms", "program": "VASP 6.6.1, with our DFT code for the band edges and the permittivity, and pydefect 0.10.1 for the correction", "known_error": "This sort of defect wasn't checked systematically, but donors' levels deeper than 0.1 eV were 0.4 eV from measured ones on average, and anion vacancies' 0.6 eV; formation energies were 0.5 eV off for Schottky and Frenkel pairs, nearly all in halides, and a like calculation of neutral oxygen vacancies was 0.8 eV off; those tests had no larger supercell."}, "notes": ["The remaining notes are on the crystal's structure and ground state.", "A crystal with this formula and space group has been made, but this one began from another, predicted structure, and needn't have the same arrangement of atoms.", "The gap in r²SCAN is typically 20 to 30% too narrow, by our tests."], "caution": "Some of these results are doubtful; see the notes after them.", "structure": {"cell": {"a": 3.078, "c": 10.076}, "sites": [["Si", "2a", 0, 0, 0], ["Si", "2b", "1/3", "2/3", 0.2501], ["C", "2a", 0, 0, 0.1874], ["C", "2b", "1/3", "2/3", 0.4381]], "relaxed_in": "r²SCAN", "starting_structure": "a calculated one from the Alexandria database"}, "values": {"host_band_gap_eV": 3.14, "stable_charges": [3, 2, 1, 0], "transition_levels": [{"charges": "+3/+2", "above_valence_band_eV": 0.28, "below_conduction_band_eV": 2.86}, {"charges": "+2/+1", "above_valence_band_eV": 0.58, "below_conduction_band_eV": 2.56}, {"charges": "+1/0", "above_valence_band_eV": 1.11, "below_conduction_band_eV": 2.03}], "formation_energy_with_fermi_level_at_valence_band_top_eV": {"+4": 6.16, "+3": 5.93, "+2": 6.21, "+1": 6.79, "0": 7.91, "-1": 11.43}, "formation_energy_with_fermi_level_in_mid_gap_eV": 7.91, "growth_for_these_energies": {"favours_the_defect": "most", "chemical_potentials_from_elements_at_0_K_eV": {"Sn": 0.0, "C": -0.6}, "in_equilibrium_with": ["elemental Si", "elemental Sn"]}, "unpaired_electrons": {"+3": null, "+2": null, "+1": 1, "0": 0}, "capture_of_a_carrier": {"charge_before": 1, "captures": "electron", "zero_phonon_line_eV": 2.03, "relaxation_energy_eV": 0.31, "mean_phonon_energy_meV": 84, "huang_rhys_factor": 3.7, "classical_barrier_to_nonradiative_capture_eV": 2.38, "emission_peak_if_radiative_eV": 1.72, "emission_width_at_300_K_eV": 0.4}}, "ground_state": {"method": "r²SCAN", "program": "our DFT code", "energy_above_hull_meV_per_atom": 0, "magnetic_order": "none"}, "notes_on_the_results": {"notes": ["Charges from +4 to −2 were calculated, in a supercell of 96 atoms whose images lie 10.1 Å apart. There, at one mean-value k-point, away from Γ, VASP relaxed 65 defect structures with PBEsol, and then, with r²SCAN, the best at each charge that the defect held. A relaxation stops, often at its first step in the second functional, once it is predicted to gain under 4 meV more in the first or 8 meV in the second, and that gain is counted. One that runs out of steps may have up to 50 meV left. The size correction (after Kumagai and Oba) uses a static permittivity of 9.8 to 10.4 by axis. Each of two sites of C had its own search through the charges. The numbers here are for the site C2, on which the defect costs least in r²SCAN, to within 0.1 eV, in mid-gap.", "Aligned by the mean electrostatic potential, HSE06's valence-band top lies 0.49 eV below r²SCAN's, and its conduction-band bottom 0.04 eV above r²SCAN's, whose gap is 2.61 eV with the supercell's settings. Unless it is said below, a deep level stays put while those edges move, so its depth changes by that edge's shift.", "With r²SCAN, VASP also relaxed the states that are stable or nearly so in a larger supercell, of 184 atoms whose images lie 13.0 Å apart, and corrected them likewise. That changed their energies by −0.21 eV at +4, −0.14 eV at +3, +0.02 eV at +2, −0.01 eV at +1, 0.00 eV at +1 with the hole trapped and −0.08 eV at 0. The results include those changes, while the structures, the relaxation that follows a capture and any other state's energy are the first cell's. Counting from the valence-band top, the first cell alone gave (+3/+2) at 0.13 eV; (+2/+1) at 0.61 eV; (+1/0) at 1.18 eV. A still larger cell might move (+3/+2) by up to as much again, either way.", "No negative state was found to be stable in the gap (though the crossing (0/−1) lies only 0.38 eV inside the conduction band).", "At a charge of 0, it has 4 Si at 2.28 Å, where C had 4 Si at 1.89 Å. At a charge of +1, with one unpaired electron and 35% of the atoms' spin on one Sn, it has 4 Si at 2.29 to 2.32 Å, where C had 4 Si at 1.89 Å. At a charge of +2, it has 4 Si at 2.30 to 2.38 Å, where C had 4 Si at 1.89 Å. At a charge of +3, with one unpaired electron and 38% of the atoms' spin on one Sn, it has 4 Si at 2.32 to 2.40 Å, where C had 4 Si at 1.89 Å.", "At a charge of +1 the defect can capture an electron from the conduction-band bottom, which frees 2.03 eV. The atoms then move, by 0.7 amu^½ Å in mass-weighted distance, and give 0.31 eV to phonons, so the emission peaks at 1.72 eV. Of that relaxation, 0.10 eV is the correction for the cell's size, mostly for the ions' polarisation beyond it. The motion and its forces are only those within the cell. By the forces that set off that motion, the phonons' mean energy is 84 meV, and so the Huang–Rhys factor is 3.7. That makes the band 0.38 eV wide at half its height in the cold, and 0.40 eV at 300 K. The two states' parabolas cross 2.4 eV up, which is the classical barrier to capture without light. Any error in HSE06's gap passes into these energies. Stiff modes rule the phonons' mean energy, so the Huang–Rhys factor is a lower bound. In our tests in GaN, this method's emission peaks were 0.15 to 0.9 eV too low.", "The spin isn't settled, since in the first supercell, with three unpaired electrons the charge of +3 lies only about 0.02 eV higher than with one; and with two unpaired electrons the charge of +2 lies only about 0.02 eV higher than with none. That near the valence-band top, and at so high a charge, (+3/+2) may not lie in the gap at all, given the error of the correction for the cell's size.", "The levels on the other site are only for information, and are from r²SCAN's energies in the first supercell, counted from HSE06's valence-band top. On C1 it costs 0.06 eV more in mid-gap, and has (+4/+3) at 0.01 eV; (+3/+2) at 0.40 eV; (+2/+1) at 0.70 eV; (+1/0) at 1.17 eV.", "With the Fermi level at the valence-band top, the formation energy is 15.22 eV at a charge of −2. By these runs that charge is never stable, and in a larger cell the defect may not keep it.", "The supercell's shape and volume were held, and the strain around this Sn reaches its images, so the formation energies may be too high or too low.", "At a charge of +4 and −1, where it isn't stable, the last carriers may be the band's own, which only so small a cell holds near the defect. The size correction reaches 3.7 eV in the first supercell, so the energy at a charge of +4 and +3 is less sure. The level (+3/+2) lies inside r²SCAN's own valence band, and would leave the gap if it moved with that edge to HSE06's. Each charge's spin was chosen at a k-point that splits degenerate levels, and in PBEsol unless another came close there, so a higher one may be the true one. An electron that might trap itself beside it wasn't sought. Only the nearest neighbours are listed, so longer bonds may be left out. An element's sites are numbered in the order in which the structure lists them. HSE06 often makes so wide a gap too narrow, by a few tenths of an eV or, in the widest, by over 2 eV, so levels may lie further from one edge or both than is given, and one just inside the true gap may be missed. The edges' error also passes into the formation energies of charged states, and of those with a shallow or localised carrier.", "The functionals r²SCAN, HSE06 and DD-RSH-CAM agree that this defect can turn positive (a donor level), and that it is stable at a charge of +3, +2, +1 and 0. A level counts here however deep it is, and needn't dope the crystal. Of the levels that can be compared, (+3/+2) differs most: r²SCAN, HSE06 and DD-RSH-CAM put it 9%, 3% and 8% of the way up their gaps, and differ by 6% of the gap. These results aren't independent: each hybrid starts from r²SCAN's structures and spins and tries no other charge, and r²SCAN takes HSE06's band edges.", "Across a series of dopants on C's site in this crystal, r²SCAN, HSE06 and DD-RSH-CAM mostly agree on the trend of the levels that all three give as values. Among 26 dopants, 612 pairs of those levels have the same charges and lie at least 5% of the gap apart in some functional, and all three put 551 of these pairs in the same order. That leaves out any level that one of them doesn't settle, on which they may agree less. On whether a dopant can turn positive, negative, both or neither anywhere in the gap, they agree for 20 of the 24 whose stable charges all three give."]}, "run_times": {"this_property": ["Our DFT code, r²SCAN single point (8 atoms, 192 k-points): 10 s on 4 vCPUs (Intel Xeon).", "Our DFT code, HSE06 single point with band energies (8 atoms, 192 k-points, bands at 2 k-points): 10 s on 16 vCPUs (Intel Xeon).", "Our DFT code, r²SCAN single point with band energies (8 atoms, 300 k-points, bands at 4 k-points): 7 s on 4 vCPUs (Intel Xeon).", "Our DFT code, r²SCAN DFPT Γ-point phonons, permittivity and Born charges with their ground state (8 atoms, 192 k-points, further k-points of its own for the field's response): 13 s on 16 vCPUs (Intel Xeon).", "pydefect, finite-size charge corrections, 89 runs: 2 to 9 s each on 4 vCPUs (AMD EPYC), summing to 4.3 min.", "Its runs, timed or not, include those on the perfect crystal, and any on an element, but not those behind its hull of competing phases."]}}